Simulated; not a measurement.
{"step": "IrCl(CO)3* → IrCl(CO)2* + CO*", "covered_by": "CH3*, 6 in the cell, or 5.9 a nm²", "face": "IrAl(110)", "about": "Part of a network of reactions for the thermal atomic layer deposition of IrAl on itself. The slab was cut from the crystal at rev-vdW-DF2's lattice (a = 3.006 Å), and is 6.5 Å thick, with its lowest 50% of atoms held and Al and Ir outermost. In rev-vdW-DF2 it had the lowest surface energy, by only 1 to 3%, of 8 endings of 5 low-index faces that aren't polar, each in its smallest cell, at chemical potentials midway between those of the film's equilibria with its two neighbouring solids. In rev-vdW-DF2's tests of this slab with Cl, CO and an adatom, a finer k-mesh than the energies' moved an energy of adsorption by up to 0.04 eV (2.2%), a wider cell (where the site was the same) by 0.02 eV (1.0%), and more held layers by 0.08 eV (4.1%), where the percentages are of those energies' mean size.", "method": "Plane-wave PAW DFT in our DFT code. rev-vdW-DF2 made the structures and vibrations, from starts that learned potentials proposed, and r²SCAN+rVV10, optB88-vdW and RPBE are single points on those structures. optB88-vdW is close kin to rev-vdW-DF2, so their agreement shows little. RPBE has no dispersion, so it binds large fragments too weakly, to the slab and to each other. A star marks what is adsorbed. Energies are electronic, with no zero-point energy unless they say so. PET-MAD ran with D3 dispersion. The slab is Al32Ir32, with its lowest 32 atoms held, in a cell of 1.02 nm² by 25 Å, with a dipole correction. Its k-mesh is 2×2 shifted for structures and 3×3 for energies, which are extrapolated from a Gaussian smearing of 0.2 eV. Each energy had a search for lower electronic states. rev-vdW-DF2's also tested for a magnet, and the other methods have spin only where it found one. In a bond or a structure the slab's atoms are marked (s) and the layer's (l), and z is from the slab's highest atom under the layer alone. Atoms count as bonded within 1.22 times the sum of their covalent radii plus 0.1 Å, and hollows of different stacking aren't told apart. Wavenumbers are with the slab held still, so by the reduced mass the stretch of a bond to one of its atoms is too low, by up to about half where that atom is much the lighter. The layer is held still too, so the stretch of a heavy atom's bond to one of its light atoms can be several times too low. The layer's copies are spectators, and whatever the equation names is added to them. Every structure has that same count, which stay whole on the slab but are arranged anew, and its energy is taken against the layer alone, as its own search arranged it, which needn't be the lowest way. What is added can squeeze the spectators into the rest of a small cell, which can cost more than on a wide face at this coverage. Only a metal atom that is added, bare or in a complex, may bond to spectators, and not if one of its ligands is their like. Any other bond to one counts as another species, and so as another step. Whether such a layer would form, or last at a process's temperature, isn't tested here. Each reactant and product is at its lowest found, in a cell of its own with the whole layer. But IrCl(CO)3* was sought by landing the free molecule, so a lower form may lie behind a barrier. A path may pass through such a form, and the values still count from the given one.", "the_layer_alone_in_rev-vdW-DF2": {"copies_by_their_bonds": {"C to 1 Ir": 6}}, "search": "The learned potential PET-MAD began 18 scans and 40 guesses with the bonds half made, tried tops in 64 further arrangements of the spectators, and refined the lowest. DFT tried 3 of its lowest paths, and a lower one may exist. Moves between sites, of the spectators too, are taken to be faster than the step.", "known_errors": ["Against 15 barriers of small molecules on Ru, Rh, Ir and NiAl, derived from measurements (three are those of functionals that match molecular beams, one of them RPBE), the mean absolute error was 0.41 eV (46% of the mean size) in rev-vdW-DF2, 0.50 (55%) in r²SCAN+rVV10, 0.35 (39%) in optB88-vdW and 0.16 (18%) in RPBE. On average rev-vdW-DF2 put the 7 from the gas 0.56 eV (77%) too low, the 5 splittings on the surface 0.29 eV (31%) too low and the 3 recombinations 0.28 eV (22%) too high. In rev-vdW-DF2, 29 differences between them of over 0.2 eV (0.87 on average) were 58% off, and 86% had the right sign. So rev-vdW-DF2 missed our pass mark (0.2 eV and 25%, with differences under 50% off and 85% right in sign). RPBE met it. Trends between faces are barely tested. No measured case had a halogen, a precursor or a large ligand, or was on Mo or a silicide.", "In all 26 whole reactions that were checked against tabulated enthalpies (of metal halides, carbonyls and RuO₄), all four methods put the way from the gaseous precursor to the film too far uphill, by a mean 1.6 to 1.9 eV a molecule (47% to 57% of the mean size). Their spread doesn't show this error, and how it's shared among the steps is unknown.", "That check is of clean faces. Among spectators only two values were checked, water's binding among O on Ru and CO's barrier to burning among O on Rh (with 0.44 of a layer, against the measured 0.5), and the mean absolute error was 0.18 eV (20% of the mean size) in rev-vdW-DF2, 0.33 (37%) in r²SCAN+rVV10, 0.18 (21%) in optB88-vdW and 0.27 (30%) in RPBE. These are too few for a pass.", "A lower arrangement may exist. A fragment that is no step's reactant has seldom had such a start.", "Of 161 random states and tops on covered faces, a search twice as long from another seed found one lower by over 0.1 eV for 29 (18%), by 1.12 eV at most, and only a higher one for 25. It found one for 1 of the 2 that had none.", "In 14 random cases with no spin in the narrower cells, VASP's r²SCAN+rVV10 gave the saddles' heights over their two ends within 0.008 eV of this program's on average (1.0% of their mean size), and 0.04 eV at worst."], "outcome": "The top is a saddle that was converged on DFT's forces, with a negative curvature along its mode. DFT relaxations from its two sides gave the structures before and after it. Those could stop at 0.05 eV/Å, so either may be a shelf and no true minimum.", "top_above_the_reactants_eV": {"covered": {"rev-vdW-DF2": 0.37, "r²SCAN+rVV10": 0.32, "optB88-vdW": 0.39, "RPBE": 0.4, "range": "0.08 eV, 22% of their mean size (0.07 eV without RPBE)"}, "clean": {"rev-vdW-DF2": 0.12, "r²SCAN+rVV10": 0.15, "optB88-vdW": 0.07, "RPBE": -0.07}}, "top_above_the_free_molecule_eV": {"covered": {"rev-vdW-DF2": -2.25, "r²SCAN+rVV10": -2.9, "optB88-vdW": -2.1, "RPBE": 0.12, "range": "3.02 eV, 164% of their mean size (0.80 eV without RPBE)", "signs": "differ, but only by RPBE's"}, "clean": {"rev-vdW-DF2": -2.94, "r²SCAN+rVV10": -3.34, "optB88-vdW": -2.84, "RPBE": -1.43}}, "rise_of_the_top_from_the_clean_face_eV": {"rev-vdW-DF2": 0.69, "r²SCAN+rVV10": 0.44, "optB88-vdW": 0.74, "RPBE": 1.55, "range": "1.11 eV, 130% of their mean size (0.30 eV without RPBE)", "signs": "agree"}, "entrance": "PET-MAD pressed the molecule through the layer onto the slab and lifted it off in several ways, and DFT relaxed only the highest point of the lowest one or two, with the height of its centre held and springs that keep its bonds from stretching far, which can raise it. A point whose layer then moved by over 0.8 Å is passed over, so the easiest way in may be lower. It lay 5.6 Å from the slab, and at -0.36 eV against the free molecule in rev-vdW-DF2. So no clear barrier over the gas was seen, but the potential may hide one further in. The layer moved by up to 0.4 Å in that relaxation, so a point further in may lie higher.", "rates": {"about": "By transition-state theory, at kT/h over the highest in free energy of the top and the two sides, with no tunnelling, diffusion or count of equivalent paths. Where two fragments meet, a constant is per site, and is to be multiplied by both coverages. The adsorbate's atoms vibrate harmonically on a rigid slab, with imaginary modes and those under 50 cm⁻¹ raised to that, which understates the entropy of what is loosely bound. They leave out the layer's own vibrations and the entropy of its arrangements. The products apart have no energy here, so no rise to them is counted.", "°C": [200, 300, 400], "forward": {"rev-vdW-DF2_zero_point_change_to_the_top_eV": 0.0, "rev-vdW-DF2_prefactor_over_the_top_at_300_°C_per_s": "3.4e+12", "log10_rate_constant_per_s": {"rev-vdW-DF2": [8.6, 9.3, 9.8], "r²SCAN+rVV10": [9.2, 9.8, 10.2], "optB88-vdW": [8.4, 9.2, 9.7], "RPBE": [8.3, 9.0, 9.6], "range": [0.9, 0.8, 0.6], "range_without_RPBE": [0.8, 0.6, 0.5]}}, "from_the_gas": {"about": "Of an ideal gas that is trapped at every collision, and then either leaves or takes this step, on 15 sites a nm². It assumes a free way to where the path begins, which may be a ready hole in the layer, so the real chance may be orders of magnitude lower.", "collisions_per_site_and_s_at_10_Pa": [4600.0, 4200.0, 3800.0], "log10_chance_per_collision_if_the_way_in_is_free": {"rev-vdW-DF2": [0.0, 0.0, 0.0], "r²SCAN+rVV10": [0.0, 0.0, 0.0], "optB88-vdW": [0.0, 0.0, 0.0], "RPBE": [-8.9, -8.5, -8.2], "range": [8.9, 8.5, 8.2], "range_without_RPBE": [0.0, 0.0, 0.0]}}}, "in_rev-vdW-DF2": {"apart": {"IrCl(CO)3*": "Ir to 1 Al and 2 Ir; C to 1 Ir (×2)"}, "along_the_path": {"before": {"eV_against_the_top_on_the_structures_mesh": -0.41, "parting_Ir1–C2_Å": 2.38, "bonded": "Ir to 1 Al and 2 Ir; C to 1 Ir (×2)"}, "top": {"eV_against_the_top_on_the_structures_mesh": 0.0, "parting_Ir1–C2_Å": 3.18, "bonded": "Ir to 2 Al and 1 Ir; C to 1 Ir (×2)"}, "after": {"eV_against_the_top_on_the_structures_mesh": -0.12, "parting_Ir1–C2_Å": 3.62, "bonded": "Ir to 2 Al and 1 Ir; C to 1 Ir (×2)"}}, "at_the_top": {"bonds_to_the_slab_Å": {"Ir1–Al(s)": [2.55, 2.82], "Ir1–Ir(s)": [2.67], "C2–Ir(s)": [1.87], "C4–Ir(s)": [2.02]}, "own_bonds_Å": {"C2–O3": 1.16, "Ir1–C4": 1.99, "C4–O5": 1.19, "Ir1–C6": 1.84, "C6–O7": 1.16, "Ir1–Cl8": 2.35}, "bader_charge_e": -1.1, "bader_charges_e": {"Ir1": -0.02, "C2": 0.91, "O3": -1.1, "C4": 0.77, "O5": -1.11, "C6": 0.98, "O7": -1.08, "Cl8": -0.45}, "work_function_eV": {"the_layer_alone": 4.75, "with_it": 5.45}, "wavenumbers_cm-1": "30i 65 78 96 106 110 118 128 140 162 244 298 389 420 421 439 465 472 491 516 541 1745 1979 1993", "to_the_nearest_spectators_Å": ["O5–H(l) 2.24", "C4–H(l) 2.36", "Cl8–H(l) 2.50"], "structure_Å": "Ir1 0.00 0.00 2.05; C2 -2.96 -1.17 1.89; O3 -3.23 -1.18 3.02; C4 -1.37 1.44 1.97; O5 -2.00 2.00 2.81; C6 1.21 0.78 3.20; O7 2.01 1.20 3.93; Cl8 -0.13 -1.83 3.52; Al(s) 0.00 -1.32 -0.13; Al(s) 1.65 1.20 0.10; Ir(s) -1.03 1.34 -0.02; Ir(s) -2.66 -1.18 0.04; H(l) -3.83 3.26 2.51; H(l) -0.07 3.34 2.51; H(l) 0.78 -3.88 2.43"}}, "notes": ["Where a top lies below the reactants or the products, the barrier is only the rise to the higher of those."], "doubts": ["Some of these results are doubtful; see the notes after them."], "notes_on_the_results": {"doubts": ["In rev-vdW-DF2 4 of 5 starts of IrCl(CO)3* on the clean face didn't stay as they were. The lowest of those became Ir(CO)3* + Cl*, 0.40 eV below the given state, which may be short-lived.", "On PET-MAD 47 of 112 starts of IrCl(CO)3* on the clean face broke up, so it may split as it lands. Its state is only the lowest that stayed whole."]}, "run_times": ["a search for a fragment's layers with the learned potential PET-MAD (120 atoms): 3,620 s on 16 vCPUs (AMD EPYC).", "anneals by molecular dynamics, and relaxations with a learned potential, and not DFT (88 atoms): 142 s on one shared H100.", "relaxations with a learned potential, and not DFT (88 atoms): 1 s on one shared H100.", "rev-vdW-DF2 relaxation of a slab in our DFT code, 4 runs (88 atoms): 93 to 240 s each on 16 vCPUs (AMD EPYC, Intel Xeon).", "rev-vdW-DF2 single point on a slab in our DFT code, with a search for lower electronic states, 4 runs (88 to 96 atoms): 25 to 377 s each on 16 vCPUs (AMD EPYC, Intel Xeon).", "a search for a fragment's poses with the learned potential PET-MAD (72 atoms): 858 s on 16 vCPUs (AMD EPYC).", "a search for a step's saddles with the learned potential PET-MAD, 2 runs (72 to 96 atoms): 655 to 1,451 s each on 16 vCPUs (AMD EPYC, Intel Xeon).", "a search for a fragment's poses among spectators with the learned potential PET-MAD (96 atoms): 1,166 s on 16 vCPUs (Intel Xeon).", "rev-vdW-DF2 search for a saddle and its ends in our DFT code, with the learned potential PET-MAD choosing the steps (96 atoms): 2,840 s on 16 vCPUs (Intel Xeon).", "r²SCAN+rVV10 single point on a slab in our DFT code, with a search for lower electronic states, 2 runs (88 to 96 atoms): 96 to 180 s each on 16 vCPUs (AMD EPYC, Intel Xeon).", "optB88-vdW single point on a slab in our DFT code, with a search for lower electronic states, 2 runs (88 to 96 atoms): 97 to 178 s each on 16 vCPUs (Intel Xeon).", "RPBE single point on a slab in our DFT code, with a search for lower electronic states, 2 runs (88 to 96 atoms): 57 to 87 s each on 16 vCPUs (Intel Xeon).", "rev-vdW-DF2 force constants of an adsorbate by finite differences in our DFT code, 2 runs (96 atoms): 917 to 933 s each on 16 vCPUs (Intel Xeon)."]}